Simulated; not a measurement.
{"material": "amorphous Si₇₁Na₁₉Al₁₀ oxide", "nominal_atomic_percent": {"Al": 3.75, "Na": 7.13, "O": 62.48, "Si": 26.64}, "how_its_cells_were_made": "The learned potential PET-MAD-S 1.6 cooled 6 melts of about 100 atoms (starting temperature 4000 to 4500 K) at 88 to 99 K/ps, with its pressure corrected to DFT's, to 45% of their starting temperature, and then to 300 K in a few ps. VASP, in r²SCAN+rVV10 without spin, then relaxed each glass's atoms and volume at 0 K. Springs kept the hot anions from pairing. So fast a quench leaves more disorder than a real glass has, and the composition may really crystallise or unmix.", "cell": "Number 1 of 6. One cell's values scatter about the glass's.", "atoms_in_the_cell": {"Al": 3, "Na": 7, "O": 62, "Si": 27}, "structure": {"method": "A learned potential's quench, last relaxed in r²SCAN+rVV10 by our DFT code.", "cubic_cell_side_angstrom": 11.51, "positions_angstrom": {"Al": [[10.18, 7.69, 5.99], [5.93, 5.34, 2.39], [4.65, 1.63, 11.07]], "Na": [[7.13, 4.84, 5.86], [6.7, 4.22, 10.86], [7.37, 7.18, 9.72], [9.28, 10.85, 5.36], [3.39, 9.13, 3.95], [2.19, 7.27, 7.18], [4.89, 9.89, 0.45]], "O": [[4.14, 7.16, 8.61], [11.27, 8.1, 7.35], [4.95, 6.4, 3.33], [7.19, 1.52, 8.02], [1.27, 9.82, 0.48], [4.18, 9.74, 8.43], [4.59, 0.82, 7.89], [0.69, 5.12, 7.09], [11.34, 11.41, 10.43], [8.65, 8.59, 6.04], [9.75, 6.08, 6.46], [5.38, 3.13, 6.98], [10.51, 5.79, 9.09], [7.0, 6.12, 1.26], [1.57, 3.0, 2.64], [3.18, 7.33, 5.17], [10.25, 1.56, 6.0], [3.67, 4.77, 8.1], [11.08, 8.16, 4.61], [8.7, 11.38, 9.68], [7.79, 10.61, 7.33], [0.39, 5.32, 2.7], [11.09, 2.41, 0.91], [8.96, 8.55, 8.62], [10.98, 1.6, 3.41], [7.52, 1.88, 2.7], [9.04, 3.8, 1.84], [0.75, 2.52, 7.4], [3.37, 10.31, 2.07], [4.71, 5.17, 5.61], [9.82, 9.73, 3.0], [11.32, 5.92, 0.19], [8.92, 6.56, 11.1], [3.94, 0.14, 10.41], [9.12, 3.23, 4.39], [9.54, 6.41, 2.12], [8.1, 8.49, 1.33], [5.46, 2.51, 9.72], [2.74, 5.04, 3.88], [0.23, 3.52, 5.08], [9.94, 3.77, 7.48], [6.44, 8.36, 7.79], [6.15, 5.44, 9.06], [10.08, 9.87, 0.46], [9.66, 4.01, 10.83], [0.99, 9.95, 3.17], [5.96, 1.1, 0.64], [8.52, 1.82, 0.27], [0.09, 7.87, 2.02], [10.61, 10.52, 8.09], [2.76, 3.5, 6.11], [10.26, 1.58, 8.74], [3.95, 5.3, 10.61], [5.13, 4.3, 1.25], [3.45, 2.78, 0.05], [5.66, 8.48, 10.35], [7.96, 11.08, 1.59], [6.99, 4.41, 3.48], [2.55, 4.99, 1.24], [11.33, 8.81, 9.96], [1.28, 0.57, 1.73], [6.21, 11.03, 9.42]], "Si": [[10.54, 2.51, 4.67], [4.13, 4.15, 6.7], [7.42, 1.08, 1.27], [10.58, 8.93, 8.52], [5.12, 8.45, 8.88], [4.61, 11.17, 9.04], [0.51, 1.89, 2.14], [10.25, 0.09, 9.27], [9.62, 2.97, 0.57], [3.76, 4.31, 0.39], [3.86, 6.09, 4.48], [8.36, 6.9, 1.12], [10.66, 2.33, 7.41], [1.85, 4.59, 2.63], [11.12, 6.36, 1.76], [10.6, 5.25, 7.54], [11.45, 9.94, 11.14], [1.84, 10.55, 1.86], [5.63, 2.07, 8.19], [8.11, 3.34, 3.1], [11.26, 8.91, 3.23], [7.49, 0.05, 8.63], [8.97, 9.82, 1.59], [7.89, 8.97, 7.42], [4.58, 5.65, 9.16], [10.15, 5.56, 10.65], [1.2, 3.71, 6.39]]}}, "density": {"method": "The volume that VASP's r²SCAN+rVV10 gave after the learned potential's quench.", "known_error": "It was 4% from the measured density (root mean square) in 45 oxide glasses and dense films.", "g_per_cm3": 2.17}, "thermal_conductivity": {"method": "Calculated by the harmonic theory of Allen and Feldman, in r²SCAN+rVV10 without spin, by our plane-wave PAW DFT code. That relaxed the cell's atoms again at its volume, to 0.003 eV/Å, and found its force constants by perturbation theory, at 500 eV and Γ. They were interpolated to 4×4×4 wavevectors, with the long-ranged forces of the Born charges. A mode's diffusivity sums its couplings to the others by the heat flux, and we gave that sum's delta function a Gaussian's standard deviation of 1.4 meV, which is four spacings of the lower half of the modes. The modes have Bose–Einstein statistics, and the structure is frozen at every temperature. Anharmonicity, the long free paths of sound waves, any electrons' heat and a film's interfaces are left out.", "known_error": "It usually reads low, and it failed its check on films. For about 55 bulk oxide glasses at room temperature, it gave a median 0.8 of the measured value, and 0.65 to 1.1 for eight in ten. About a quarter of those were measured as diffusivities, which we multiplied by our own heat capacities. For 19 oxide and nitride films the median was 0.8 too, but that range was 0.5 to 1.6, and it predicted the changes between one laboratory's films no better than assuming none. In–Zn and In–Ga–Zn oxides read 0.45 to 0.75, and no oxide of Hf or Zr could be checked. Other temperatures are nearly unchecked, and the cold values can be much lower still, as Si₃N₄'s was at 100 K.", "at_300_k_w_per_m_k": 0.716, "along_x_y_and_z_at_300_k_w_per_m_k": [0.549, 0.858, 0.74], "by_temperature_w_per_m_k": {"100 K": 0.368, "150 K": 0.501, "200 K": 0.595, "250 K": 0.663, "300 K": 0.716, "400 K": 0.789, "500 K": 0.835, "600 K": 0.865}}, "dielectric_response": {"method": "Perturbation theory in r²SCAN+rVV10 by our DFT code, on a shifted 2×2×2 mesh, with the ions' part from the harmonic modes at Γ. One soft mode can dominate that part in a cell.", "known_error": "These weren't themselves checked against measurements. In 356 oxide cells both constants were a median 2% above those of a method in VASP, whose static constant erred by about 25% against measured oxides. That one was 1.6 to 1.8 times too high for five of nine films with much La or Zr, and only 0.4 to 0.6 of the four highest measured constants, those of Nb₂O₅, SrTa₂O₆, LaLuO₃ and a bismuth borate.", "electronic_dielectric_constant": 2.1, "static_dielectric_constant": 4.69, "mean_born_charges_e": {"Al": 2.55, "Na": 1.08, "O": -1.56, "Si": 3.02}}, "run_times": ["r²SCAN+rVV10 relaxation, perturbation theory with a field and Allen–Feldman sums in our DFT code (99 atoms): 485 s on 16 vCPUs (AMD EPYC)."]}